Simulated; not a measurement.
{"formula": "YFeBC", "space_group": "P4/nmm", "property": "optical response and colour of a metal", "method": {"name": "r²SCAN", "program": "dft", "known_error": "In our tests on 21 metals, its reflectance near 633 nm missed the measured one by 4 percentage points in the median, but by 19 to 28 in copper, TiN and AuAl₂, and in an earlier test by 38 in VN."}, "notes": ["The spectrum is that of independent particles, without local fields or spin–orbit coupling. The free electrons' damping isn't calculated, but taken as 0.1 eV. The transitions between bands are smeared by 0.1 eV, and their lifetimes, which would smooth peaks and dips, are left out.", "A reflectance is a flat surface's at normal incidence, and the colour is that of its mirror reflection in daylight. They and ε are means over polarisations. The film is free-standing and has that mean ε, and the sunlight is AM1.5G. The sphere is far smaller than the wavelength, and a value for a range is a mean over photon energy.", "These are the figures of the magnetic order that is given, and can change much with that order. The plasma energy and colour can be far off if the moments are false.", "The lowest plasmon is taken as the first energy at which ε₁ rises through zero with an ε₂ under 2, or under 5 if that zero is sharp. The strongest peak of energy loss can lie far higher. Over 8 eV ε₁ often grazes zero, so the plasmon can be many eV wide, and another zero could have counted. Its energy hasn't been tested against measurement.", "The remaining notes are on the crystal's structure and ground state.", "r²SCAN puts the magnetic metals Cr, Fe and Co too low in energy beside many of their compounds, so one that has been made can seem unstable, most of all where that element is among its competing phases.", "r²SCAN can give a metal moments that are too large, or that the real one lacks, and can choose the wrong order."], "caution": "The crystal's structure or ground state is in some doubt; see the notes after the results.", "structure": {"origin_choice": 2, "cell": {"a": 3.532, "c": 8.037}, "sites": [["Y", "2c", 0.25, 0.25, 0.34], ["Fe", "2a", 0.75, 0.25, 0], ["B", "2c", 0.25, 0.25, 0.827], ["C", "2c", 0.25, 0.25, 0.6446]], "relaxed_in": "r²SCAN", "starting_structure": "a calculated one from the Alexandria database"}, "values": {"unscreened_plasma_energy_of_free_electrons_eV": 3.43, "least_unscreened_plasma_energy_over_polarisations_eV": 3.25, "polarisation_of_plasmon_and_onset": "none, as they are those of the mean ε", "lowest_plasmon_eV": 18.34, "interband_onset_eV": null, "reflectance_percent": {"450 nm": 43, "550 nm": 45, "633 nm": 44, "650 nm": 43}, "permittivity_at_633_nm": {"ε1": 4.6, "ε2": 15}, "interband_ε2": {"0.5 eV": 31, "0.75 eV": 19, "1 eV": 18, "1.25 eV": 16, "1.5 eV": 13, "2 eV": 15, "3 eV": 11, "5 eV": 5.0}, "colour_CIELAB": {"L*": 73, "a*": -1, "b*": 1, "C*": 1}, "sunlight_absorbed_by_an_opaque_piece_percent": 51, "daylight_through_a_10_nm_film_percent": 30, "width_of_hyperbolic_range_eV": 0.0, "absorption_of_a_small_sphere_in_water_um2_per_um3": {"400 to 700 nm": 17, "700 to 1350 nm": 8.7}, "mean_interband_ε2_from_800_to_2500_nm": 18}, "ground_state": {"method": "r²SCAN", "program": "dft", "energy_above_hull_meV_per_atom": 61, "magnetic_order": "ferromagnetic", "kind_of_order_is_decided_in_this_method": false}, "notes_on_the_results": {"notes": ["The free electrons' plasma energy is 3.43 eV (3.5 across c and 3.2 along c). The mean ε₁ first rises through zero at 1.23 eV, but with an ε₂ of 17 that is too damped to count as a plasmon. The lowest zero that is sharp, or has little loss, is the plasmon at 18.34 eV.", "Up to 8 eV, the mean ε₂ of the transitions between bands has a local peak of 6.2 at 6.8 eV. It is already over 1 at 0.3 eV, the lowest energy that is looked at, so no onset is given. A clear window, in which it stays under 1 just above the plasmon, is looked for only where the plasmon lies under 5 eV.", "At 633 nm, by axis, ε is 4.5 + 12i across c and 4.7 + 22i along c. Depending on the polarisation, it reflects 40% across c and 53% along c, a contrast of 13 points.", "The absorption of a small sphere of it in water has no strong, clear peak between 0.5 and 5 eV, but rises to 58 μm² per μm³ by 5 eV. The sphere's plasmon needs ε₁ near −3.5 and a small ε₂.", "From 2.22 eV to 4.91 eV, ε₁ is negative for one polarisation and positive for another, and that is the widest of several such stretches. But to count as hyperbolic it has to be larger in size than ε₂ in both, and no such range is 0.05 eV wide. Within that stretch it comes nearest at 4.32 eV, where ε is 2.1 + 6.4i across c and −2.0 + 5.7i along c.", "The remaining notes are on the crystal's structure and ground state.", "The magnetic order is undecided, since the lowest states are too close to rank with confidence."]}, "run_times": {"this_property": ["r²SCAN single point with independent-particle optics (8 atoms, 1,024 k-points, 91 bands, k·p interpolation between the k-points, spin-polarised): 2.1 min on 4 vCPUs (AMD EPYC)."]}}